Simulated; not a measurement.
{"formula": "CoAs2", "space_group": "P2_1/c", "property": "quasiparticle band gap", "method": {"name": "G₀W₀ from HSE06 with the DFT code's correction for the incomplete basis, without phonons or spin–orbit coupling, but for the values that name the coupling", "program": "The DFT code, with the basis correction from", "known_error": "In our tests on 5 compounds of Fe, Co or Ni, G₀W₀ from HSE06 with the basis correction and the self-energy's diagonal alone missed 4 measured band gaps by 0.8 eV on average (by 83% in the median) and by 1.8 at worst, and was always too wide. It lay 0.32 eV above one measured optical gap (119%), which an exciton can lower. Spin–orbit coupling was left out of those tests. So narrow a gap in HSE06 may give a larger error."}, "notes": ["If the gap lies between d levels of Co, it is among the least sure in GW, and can change by over 0.5 eV with the functional that GW starts from.", "The quasiparticles' weights and the gaps between the same states are interpolated between the mesh's points, where other states can leak into them, and so are only rough.", "For the gap with spin–orbit coupling, each band edge is moved as the coupling moves it in r²SCAN.", "Coordinates of k are in the reciprocal axes of the conventional cell."], "caution": "Some of these results are doubtful; see the notes after them.", "values": {"band_gap_eV": 0.44, "gap_type": "indirect, but nearly direct", "valence_top_at": "near k = (0.21, 0, 0.31)", "conduction_bottom_at": "near k = (0.2, 0.4, 0.2)", "least_direct_gap_eV": 0.57, "least_direct_gap_at": "zone-boundary point k = (0.5, 0, 0)", "numerical_error_eV": 0.29, "quasiparticle_weight_at_valence_top": 0.77, "quasiparticle_weight_at_conduction_bottom": 0.73, "gap_between_the_same_states_in_HSE06_eV": 0.39, "gap_between_the_same_states_with_bare_exchange_eV": 3.1, "band_gap_with_spin_orbit_eV": 0.44, "least_direct_gap_with_spin_orbit_eV": 0.57}, "measured": ["Measured: band gap 0.35 eV (thermal gap, approximate)."], "structure": {"cell": {"a": 5.886, "b": 5.847, "c": 5.937, "beta": 115.78}, "sites": [["Co", "4e", 0.2286, 0.0012, 0.2157], ["As", "4e", 0.1571, 0.1344, 0.8259], ["As", "4e", 0.3459, 0.6324, 0.1335]], "relaxed_in": "r²SCAN", "starting_structure": "a measured one from the Crystallography Open Database"}, "ground_state": {"method": "r²SCAN", "program": "dft", "energy_above_hull_meV_per_atom": 0, "band_gap_eV": 0.24, "magnetic_order": "none"}, "notes_on_the_results": {"notes": ["In r²SCAN the conduction-band bottom is at the zone-boundary point k = (0.5, 0, 0), where G₀W₀'s band is too near its own bottom to tell which is lower.", "In HSE06, G₀W₀'s two edge states come out about 0.1 eV farther apart than HSE06's own band edges, either because they are other states or because their levels are interpolated.", "On 96 k-points, with the screening and the empty bands cut off at 100 eV, G₀W₀'s gap is an unconverged 0.85 eV between the final edge states. Extrapolating the mesh, from 48 and 96 points, changes that by 0.00 eV. The DFT code's own correction for the incomplete basis, taken from two further runs on 48 k-points, one without it and one with it and with the program's own choice of bands and screening cutoff, changes it by −0.41 eV. An edge lies between the mesh's points, where the correction is interpolated. The numerical error is about ±0.29 eV, mostly from the basis. The basis's share of that error isn't measured for this crystal, but is taken as 40% of the correction, and at least 0.25 eV.", "The compact d levels of Co converge very slowly with the basis in GW, so where they form a band edge, the gap rests on the DFT code's correction for that basis, and may be off by a few tenths of an eV. Its accuracy isn't established for Co, where the error may be larger.", "Spin–orbit coupling changes r²SCAN's gap by under 0.02 eV.", "With the coupling, r²SCAN's least direct gap is 0.30 eV. Its bands are taken not to be inverted, since the states on the gap's two sides don't exchange their weights on the elements.", "As is usual, this G₀W₀ takes only the self-energy's diagonal, and linearises the quasiparticle equation. The weights Z are from the runs without the basis correction.", "The DFT code gives the quasiparticle levels and their correction for the basis, and our own scripts extrapolate them in k-points and interpolate them onto a denser mesh of k-points."]}, "run_times": {"this_property": ["G₀W₀@HSE06 quasiparticle energies with their ground state (12 atoms, 20 k-points, 512 bands, 100 eV screening cutoff): 38 s on 16 vCPUs (AMD EPYC).", "G₀W₀@HSE06 quasiparticle energies with their ground state, 2 runs (12 atoms, 512 bands, 100 eV screening cutoff): 43 s (48 k-points) and 86 s (96 k-points) on 60 vCPUs (Intel Xeon).", "r²SCAN single point with band energies, 4 runs (12 atoms): from 13 s (96 k-points, bands at 9 k-points) to 22 s (120 k-points, bands at 18 k-points) on 4 vCPUs (AMD EPYC), summing to 70 s.", "G₀W₀@HSE06 quasiparticle energies without the basis correction, with their ground state (12 atoms, 48 k-points, 512 bands, 100 eV screening cutoff): 46 s on 16 vCPUs (Intel Xeon).", "G₀W₀@HSE06 quasiparticle energies with the basis correction, with their ground state (12 atoms, 48 k-points, 371 bands, 100 eV screening cutoff): 50 s on 16 vCPUs (Intel Xeon).", "r²SCAN+SOC single point with band energies, 2 runs (12 atoms, 96 k-points): 18 s (bands at 9 k-points) and 27 s (with a search for the band edges over many further k-points) on 16 vCPUs (AMD EPYC).", "Together these used 3.0 vCPU-hours."]}}